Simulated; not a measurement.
{"formula": "CdGeAs2", "space_group": "I-42d", "property": "sound speeds, the Debye temperature, and rough estimates of the thermal conductivity", "method": {"name": "Christoffel's equation for sound, starting from the crystal as relaxed in SCAN", "program": "VASP 6.6.1", "run_in": "SCAN", "by_quantity": ["Debye temperature, longitudinal speed of sound, transverse speed of sound: SCAN, from the elastic constants"], "in_general": "The elastic constants, from strained cells in the ground state's own method, give the speeds and the Debye temperature. Cahill's model gives the conductivity of a glass, and Slack's formula a rough one for the crystal, with no scattering calculated and the anharmonicity guessed from Poisson's ratio. In our test on 51 measured crystals, with r²SCAN's elastic constants, Slack's was typically off by a factor of 2.6, either way. The ground state's own program gives the stresses. Our own scripts fit the elastic constants to them, and apply the published formulas."}, "values": {"longitudinal_sound_speed_of_a_polycrystal_in_km/s": 4.33, "shear_sound_speed_of_a_polycrystal_in_km/s": 2.38, "Debye_mean_of_the_sound_speeds_in_km/s": 2.63, "highest_sound_speed_in_any_direction_in_km/s": 4.61, "lowest_sound_speed_in_any_direction_in_km/s": 1.87, "acoustic_impedance_of_a_polycrystal_in_MRayl": 23.9, "Debye_temperature_from_the_elastic_constants_in_K": 267, "least_lattice_thermal_conductivity_at_300_K_by_Cahill's_model_in_W/(m_K)": 0.56, "lattice_thermal_conductivity_at_300_K_by_Slack's_formula_in_W/(m_K)": 4.3}, "structure": {"cell": {"a": 5.966, "c": 11.304}, "sites": [["Cd", "4a", 0, 0, 0], ["Ge", "4b", 0, 0, 0.5], ["As", "8d", 0.2765, 0.25, 0.125]], "relaxed_in": "SCAN", "starting_structure": "a calculated one from the Materials Project"}, "notes_on_the_results": {"notes": ["Sound, from the elastic constants by VASP's SCAN: in a polycrystal 4.33 km/s lengthwise and 2.38 in shear, from a bulk modulus of 62.0 GPa, a shear modulus of 31.2 GPa and a density of 5.53 g/cm³. Its acoustic impedance is 23.9 MRayl.", "The three waves' speeds in km/s are 4.10, 2.76 and 2.70 along a; 3.87, 2.76 and 2.76 along c. Over all directions they range from 1.87 to 4.61.", "Debye temperature: 267 K, from a mean speed of 2.63 km/s, which is over the single crystal's directions and weights the slowest waves most.", "Cahill's model gives 0.56 W/(m K) at 300 K for the conductivity that its lattice would have as a glass, which is roughly the least that it could have.", "Slack's formula gives 4.3 W/(m K) at 300 K, for 8 atoms in the primitive cell and a Grüneisen parameter of 1.68, which is only guessed from Poisson's ratio, 0.28. No scattering of phonons was calculated."]}, "run_times": {"this_calculation": ["The learned potential PET-OMat, finite-difference Hessian to precondition DFT's relaxation, 4 runs (8 atoms): 12 to 14 s each on 4 vCPUs (AMD EPYC), summing to 53 s.", "VASP, SCAN relaxation in a fixed cell for the elastic constants, 4 runs (8 atoms, 12×12×12 k-mesh): from 22 min (2 steps) to 51 min (4 steps) on 32 vCPUs, summing to 2.3 h.", "Together these used 73 vCPU-hours."]}}